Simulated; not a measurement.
{"reaction": "SiF2(OH)2 → SiF(OH)2 + F", "what": "Loss of F from difluorodihydroxysilane as a radical, in the gas", "ligands": {"OH": "hydroxo"}, "about": "Each species is calculated as one uncharged molecule in vacuum, in its lowest form found, whatever its form in a real solid, liquid or vapour. Molecules are chosen to fill series, and some have never been made.", "series": ["Loss of F from MF2(OH)2 as a radical, in the gas", "Loss of X from Si(OH)2X2 as a radical, in the gas", "Loss of F from SiF2Z2 as a radical, in the gas", "Loss of F from SiFₙ(OH)₄₋ₙ as a radical, in the gas"], "method": {"program": "The DFT code, in Gaussian basis sets, with all electrons and scalar relativity (X2C).", "structures": "Shapes, conformers and spins were searched with the learned potential OrbMol-v2. The lowest few of each spin were then relaxed in PBE0-D3(BJ), which also gave the harmonic vibrations. That used x2c-TZVPPall on C and H, and the energies' basis on other atoms.", "energies": "Single points on those structures, each with a search for lower electronic states, in x2c-TZVPPall (quadruple zeta from K on) with added diffuse functions, and with no counterpoise correction. Open shells are unrestricted, and so is a singlet where that lowers it. Each species has the spin that is lowest in ωB97M-V, which is the main method. ωB97M(2) is a double hybrid.", "CCSD(T)": "On restricted Hartree–Fock orbitals, in x2c-TZVPPall, plus MP2's change on going to x2c-QZVPPall with added diffuse functions. Hf to Hg instead have cc-pwCVTZ-PP and cc-pwCVQZ-PP, with core potentials. The valence is correlated, with any shells just under it, and the rest is frozen. It isn't extrapolated to a complete basis.", "thermal_terms": "An ideal gas at 1 bar, of rigid rotors with PBE0-D3(BJ)'s unscaled harmonic vibrations. The entropy of modes under about 100 cm⁻¹ is damped by Grimme's formula. Only one conformer counts, so entropies and free energies of floppy molecules are rough. All the methods share these terms, and the spin–orbit shift.", "charges_and_bond_orders": "Intrinsic charges and spin populations come from the DFT code's own form of intrinsic atomic orbitals, and bond orders are Wiberg–Mayer indices in similar orbitals.", "spin_orbit_coupling": "Only degenerate radicals' first-order lowering is counted, from their PBE0 orbitals, or for a free atom from the DFT code's built-in PBE atom."}, "check_against_measurements": "On 36 measured main-group bond enthalpies (nearly all to H, halogens or alkyls, and none of them to Ga or In), ωB97M-V is off by a mean of 10 kJ/mol (3.1%), and passes the marks that were set beforehand. Its changes between like molecules are 18% off, and 40 of the 40 clear ones have the right sign. The other methods' mean errors are PBE0-D3(BJ) 4.7% on 39, r²SCAN-D4 5.4% on 39, ωB97M(2) 3.3%, CCSD(T) 3.3% on 38. Cases that the two ωB97M functionals were probably fitted to don't count for those.", "check_of_the_search": "Of 139 random reactions that were searched again, with 2.5 times the effort and other random starts, 0 of 263 species and 2 of 32 saddles came out over 4 kJ/mol lower. The largest fall in a barrier was 41 kJ/mol (13%). The reaction enthalpies moved by a mean of 0.1 kJ/mol (0.04%). That leaves out 1 whose repeat hadn't ended.", "products_less_reactants": {"enthalpy_at_298_K_kJ_per_mol": {"ωB97M-V": 685.1, "PBE0-D3(BJ)": 656.8, "r²SCAN-D4": 665.2, "ωB97M(2)": 679.6, "CCSD(T)": 688.3}, "agreement": "The 5 values agree on its sign. They span 32 kJ/mol, or 5% of ωB97M-V's.", "its_parts_kJ_per_mol": {"ωB97M-V electronic energy": 693.2, "spin–orbit shift": -1.7, "PBE0-D3(BJ) zero-point energy": -10.7, "heating to 298 K": 4.3}, "PBE0-D3(BJ)_entropy_at_298_K_J_per_mol_K": 145, "ωB97M-V_Gibbs_energy_at_1_bar_kJ_per_mol": {"298 K": 642, "500 K": 612, "700 K": 583}, "D3(BJ)_dispersion's_part_of_PBE0's_value_kJ_per_mol": 1.5}, "the_broken_bond_in_PBE0-D3(BJ)": {"ligand": "F", "distances_Å": {"Si–F": 1.582}, "bond_order": 0.66, "relaxed_force_constant_N_per_m": 554, "ligand's_intrinsic_charge_e": -0.56, "ligand's_Bader_charge_e": -0.86, "electronic_energy_to_part_the_unrelaxed_fragments_kJ_per_mol": 667, "their_relaxation_afterwards_kJ_per_mol": {"the rest": -3, "the ligand": 0}}, "ceilings_on_the_rate": {"method": "A rough ceiling, as no path was searched: the equilibrium constant, times the rate at which the two products would rejoin if every collision of hard spheres 5 Å across did so, and at most kT/h. A barrier to rejoining, a change of spin or the need to line up makes the real rate lower, perhaps by powers of ten. It's the forward rate alone, in the high-pressure limit, so a small molecule at a reactor's pressure can be far slower, and a surface far faster. The rates aren't checked against measurements, and an error of 10 kJ/mol changes one 8-fold at 300 °C. The methods share their entropies, whose error can be tenfold too, and isn't in the spread.", "200 °C": {"log10_of_the_rate_per_s": {"ωB97M-V": -58.1, "PBE0-D3(BJ)": -54.9, "r²SCAN-D4": -55.9, "ωB97M(2)": -57.4, "CCSD(T)": -58.4}, "spread_across_methods_in_powers_of_ten": 3.5, "in_ωB97M-V": {"set_by": "the products' parting", "ΔH_kJ_per_mol": 686, "log10_of_the_prefactor_of_exp(−ΔH/RT)_per_s": 17.7}}, "300 °C": {"log10_of_the_rate_per_s": {"ωB97M-V": -44.9, "PBE0-D3(BJ)": -42.3, "r²SCAN-D4": -43.1, "ωB97M(2)": -44.4, "CCSD(T)": -45.2}, "spread_across_methods_in_powers_of_ten": 2.9, "in_ωB97M-V": {"set_by": "the products' parting", "ΔH_kJ_per_mol": 686, "log10_of_the_prefactor_of_exp(−ΔH/RT)_per_s": 17.7}}, "400 °C": {"log10_of_the_rate_per_s": {"ωB97M-V": -35.6, "PBE0-D3(BJ)": -33.4, "r²SCAN-D4": -34.1, "ωB97M(2)": -35.2, "CCSD(T)": -35.9}, "spread_across_methods_in_powers_of_ten": 2.4, "in_ωB97M-V": {"set_by": "the products' parting", "ΔH_kJ_per_mol": 686, "log10_of_the_prefactor_of_exp(−ΔH/RT)_per_s": 17.7}}}, "species": [{"species": "SiF2(OH)2", "name": "difluorodihydroxysilane", "formula": "H2F2O2Si", "spin": "singlet", "starts_relaxed": {"by the learned potential": 32, "by DFT, until clearly higher": 5}, "in_PBE0-D3(BJ)": {"bonds_to_the_centre": [{"ligand": "F", "count": 2, "distances_Å": {"Si–F": 1.574}, "bond_order": 0.67, "relaxed_force_constant_N_per_m": 582, "ligand's_intrinsic_charge_e": -0.56}, {"ligand": "OH", "count": 2, "distances_Å": {"Si–O": 1.616}, "bond_order": 0.82, "relaxed_force_constant_N_per_m": 532, "ligand's_intrinsic_charge_e": -0.45}], "angles_degrees": {"F–Si–F": [106], "F–Si–O": [107, 110, 112], "O–Si–O": [110]}, "centre's_charge_e": {"intrinsic": 2.0, "Bader": 3.31}, "dipole_moment_D": 2.36, "highest_filled_level_eV": -10.24, "orbital_gap_eV": 9.59, "zero_point_energy_kJ_per_mol": 91.8, "entropy_at_298_K_J_per_mol_K": 331, "strongest_harmonic_infrared_bands_[cm⁻¹,km/mol]": [[807, 200], [961, 223], [1010, 237], [1035, 201], [3947, 125]], "atoms_Å": "Si 0.000 0.000 0.000; F -0.116 -0.961 -1.242; F 0.651 1.333 -0.550; O -1.438 0.333 0.658; H -2.028 0.941 0.215; O 0.940 -0.738 1.077; H 0.913 -0.449 1.988"}}, {"species": "SiF(OH)2", "name": "fluorodihydroxosilicon", "formula": "H2FO2Si", "spin": "doublet", "⟨S²⟩_in_ωB97M-V": 0.751, "starts_relaxed": {"by the learned potential": 32, "by DFT, until clearly higher": 5}, "in_PBE0-D3(BJ)": {"bonds_to_the_centre": [{"ligand": "F", "count": 1, "distances_Å": {"Si–F": 1.593}, "bond_order": 0.69, "relaxed_force_constant_N_per_m": 515, "ligand's_intrinsic_charge_e": -0.56}, {"ligand": "OH", "count": 2, "distances_Å": {"Si–O": 1.638}, "bond_order": 0.86, "relaxed_force_constant_N_per_m": 465, "ligand's_intrinsic_charge_e": -0.45}], "angles_degrees": {"F–Si–O": [105, 111], "O–Si–O": [108]}, "centre's_charge_e": {"intrinsic": 1.44, "Bader": 2.48}, "centre's_intrinsic_spin_population": 0.76, "dipole_moment_D": 2.53, "highest_filled_level_eV": -6.5, "orbital_gap_eV": 4.07, "zero_point_energy_kJ_per_mol": 81.1, "entropy_at_298_K_J_per_mol_K": 317, "strongest_harmonic_infrared_bands_[cm⁻¹,km/mol]": [[795, 208], [807, 226], [941, 178], [961, 109], [3929, 233]], "atoms_Å": "Si 0.000 0.000 0.000; F 0.337 -1.439 0.595; O 1.302 0.652 -0.752; H 1.558 0.289 -1.600; O -0.353 0.924 1.295; H -0.412 1.870 1.160"}}, {"species": "F", "name": "fluorine atom", "formula": "F", "smiles": "[F]", "spin": "doublet", "⟨S²⟩_in_ωB97M-V": 0.752}], "run_times": ["search over shapes, conformers and spins, with the learned potential OrbMol-v2, 2 runs (6 to 7 atoms): 18 to 19 s each on 4 vCPUs (AMD EPYC).", "PBE0-D3(BJ) relaxations and vibrations, in the DFT code, 3 runs (1 to 7 atoms): 4 to 97 s each on 4 vCPUs (AMD EPYC).", "single points in four functionals, with PBE0's charges and bond orders, in the DFT code, 3 runs (1 to 7 atoms): 3 to 40 s each on 4 vCPUs (AMD EPYC).", "CCSD(T) in a triple-zeta basis, and MP2 in a quadruple-zeta one, in the DFT code, 2 runs (6 to 7 atoms): 23 to 27 s each on 8 vCPUs (AMD EPYC).", "CCSD(T) in a triple-zeta basis, and MP2 in a quadruple-zeta one, in the DFT code (1 atoms): 4 s on 4 vCPUs (AMD EPYC).", "PBE0-D3(BJ) single points of the two unrelaxed fragments, in the DFT code (6 atoms): 8 s on 4 vCPUs (AMD EPYC)."]}